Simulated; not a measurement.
{"material": "amorphous Ti₅₃Ta₃₀Nb₁₁Si₆ oxide", "family": "optical oxide films and glasses", "design": {"base": "Ti", "second": "Nb", "second_percent": 11, "third": "Si", "third_percent": 6, "fourth": "Ta", "fourth_percent": 30}, "nominal_atomic_percent": {"Nb": 3.43, "O": 68.8, "Si": 1.87, "Ta": 9.36, "Ti": 16.54}, "method": "One cell of this glass, which learned potentials quenched from the melt and DFT then relaxed. One cell's values scatter about the glass's. Springs kept the hot anions from pairing. So fast a quench leaves more disorder than a real glass has, and the composition may really crystallise or unmix. VASP then calculated the cells in r²SCAN+rVV10 at one k-point, without spin. A cell counts as relaxed if no force is over 0.15 eV/Å. A learned potential proposes how the ions follow a strain or a field, and directions in which it slides are pinned. That can leave one cell's modulus a fifth too high. The moduli are Voigt's averages, an upper bound. Neighbours are counted within 1.32 times the cation's usual distance to its three nearest anions, and their means are over the cations. The mean bond length averages each kind of bond's median. The formation energy is from the elements' crystals and molecules, whose runs had their own cutoff and k-meshes, with no correction. The electrons' responses are plain r²SCAN's. The spectrum is of independent electrons on a finer mesh, with the empty bands raised by HSE06's shift. Tauc's line is fitted where α is 30,000 to 200,000 per cm, and no gap is given where it ends well below the cells' lowest transitions. The index is at 633 nm, from ε∞ in a finite field, with that spectrum's dispersion.", "check_against_measurements": {"summary": "Against measurements on dense films and bulk glasses of oxides and oxynitrides, this method's mean error, and its root-mean-square error in a change, were: density 1% low and 5% (45 cases); Young's modulus 18% low and 21% (29 cases); index 1% high and 3% (34 cases); dielectric constant κ 3% low and 37% (76 cases); Tauc gap 13% low and 23% (31 cases, and 1 with no value). Over amorphous materials of all sorts, they were 1% high and 2% for 50 bond lengths, and 1% high and 13% for 53 coordination numbers. No formation energy or thermal conductivity was compared.", "properties": {"density": {"bar": "met", "least_change_taken_as_resolved": "12%"}, "Young's modulus": {"bar": "missed, with an error in a change of 21% (23% among films), against a bar of 11% and 64% for predicting no change", "least_change_taken_as_resolved": "26%"}, "refractive index": {"bar": "missed, with an error in a change of 4.1% among films, against a bar of 3.5% and 19% for predicting no change", "least_change_taken_as_resolved": "7%"}, "dielectric constant κ": {"bar": "missed, with an error in a change of 37% (45% among films), against a bar of 15% and 90% for predicting no change", "least_change_taken_as_resolved": "57%"}, "Tauc gap": {"bar": "missed, with an error in a change of 23%, against a bar of 9% and 39% for predicting no change", "least_change_taken_as_resolved": "26%"}, "mean bond length": {"bar": "missed, with an error in a change of 2.7% among films, against a bar of 2% and 22% for predicting no change", "least_change_taken_as_resolved": "4%"}, "mean coordination number": {"bar": "missed, with an error in a change of 13% (15% among films), against a bar of 10% and 69% for predicting no change", "least_change_taken_as_resolved": "17%"}}}, "atoms_in_the_cell": {"Nb": 3, "O": 66, "Si": 2, "Ta": 9, "Ti": 16}, "density_g_per_cm3": 5.318, "youngs_modulus_gpa": 103.598, "mean_coordination": 5.667, "mean_bond_length_angstrom": 1.95, "formation_energy_ev_per_atom": -3.112, "bulk_modulus_gpa": 78.771, "shear_modulus_gpa": 40.442, "failures": [], "structure_from_the_learned_potential": {"cubic_cell_side_angstrom": 10.607, "positions_angstrom": {"Nb": [[10.426, 9.623, 6.617], [7.151, 7.615, 2.931], [1.592, 9.366, 2.036]], "O": [[0.887, 1.775, 9.88], [4.89, 9.335, 9.449], [1.351, 3.981, 0.019], [5.394, 7.088, 10.589], [0.106, 7.928, 7.865], [2.964, 3.425, 6.508], [3.129, 1.465, 4.52], [5.856, 10.243, 5.643], [7.845, 7.152, 9.478], [0.482, 5.025, 2.479], [9.214, 5.882, 6.288], [6.155, 4.797, 9.47], [7.051, 9.228, 8.123], [3.028, 9.752, 0.815], [10.195, 2.607, 7.404], [6.532, 1.102, 9.344], [9.407, 4.32, 0.14], [9.157, 3.439, 5.27], [3.392, 5.502, 1.282], [0.361, 7.199, 4.704], [5.409, 3.98, 2.809], [3.45, 1.013, 9.626], [2.537, 9.308, 3.676], [0.373, 4.752, 8.287], [8.217, 9.994, 10.181], [0.307, 9.247, 0.035], [3.782, 3.863, 9.797], [7.713, 1.98, 7.361], [7.174, 9.227, 3.857], [7.57, 8.067, 1.252], [1.562, 7.56, 1.707], [2.373, 9.199, 8.972], [4.522, 6.311, 8.063], [3.777, 0.496, 6.668], [8.354, 4.134, 8.564], [10.497, 9.579, 3.165], [4.615, 5.352, 5.228], [0.777, 0.576, 1.539], [5.459, 6.848, 3.003], [6.407, 1.681, 2.385], [8.926, 0.808, 1.503], [6.387, 7.385, 6.104], [6.127, 10.058, 0.891], [9.004, 8.403, 5.783], [3.955, 8.379, 5.512], [10.551, 0.638, 5.573], [6.985, 2.861, 0.255], [8.667, 3.608, 2.84], [1.528, 9.246, 6.065], [8.409, 10.513, 6.51], [0.069, 6.558, 10.495], [2.55, 6.432, 6.288], [5.606, 2.131, 4.861], [0.799, 4.503, 5.217], [3.204, 3.854, 3.709], [7.245, 5.396, 1.263], [2.74, 6.383, 3.773], [5.336, 2.927, 7.634], [3.427, 2.166, 1.513], [9.06, 1.693, 9.687], [10.099, 10.444, 8.319], [2.478, 6.561, 9.785], [4.793, 0.147, 3.408], [0.351, 2.232, 3.41], [8.371, 1.08, 4.181], [8.524, 6.627, 3.826]], "Si": [[9.44, 6.96, 5.132], [3.478, 10.01, 9.856]], "Ta": [[6.533, 8.618, 10.143], [1.344, 5.683, 0.979], [10.321, 3.328, 9.401], [4.271, 5.746, 9.804], [1.019, 7.916, 9.423], [7.075, 3.628, 1.967], [8.108, 0.324, 8.411], [7.894, 5.4, 10.022], [4.271, 2.192, 3.195]], "Ti": [[4.605, 6.782, 6.297], [7.093, 8.991, 6.218], [10.294, 0.421, 0.03], [9.134, 1.787, 6.018], [4.286, 2.156, 6.324], [2.756, 2.504, 10.436], [10.227, 4.412, 6.654], [6.568, 0.559, 4.101], [2.086, 7.716, 4.988], [2.71, 4.734, 5.347], [3.838, 10.215, 5.003], [10.326, 3.814, 3.679], [7.183, 0.831, 0.595], [6.705, 2.962, 8.722], [4.122, 5.534, 3.002], [9.957, 0.658, 3.075]]}}, "structure_relaxed_by_dft": {"cubic_cell_side_angstrom": 10.573, "positions_angstrom": {"Nb": [[10.408, 9.572, 6.525], [7.132, 7.563, 2.906], [1.6, 9.313, 2.007]], "O": [[0.902, 1.724, 9.876], [4.894, 9.299, 9.375], [1.385, 3.952, 10.549], [5.375, 7.077, 0.002], [0.146, 7.887, 7.738], [2.93, 3.433, 6.534], [3.076, 1.481, 4.568], [5.833, 10.231, 5.635], [7.837, 7.143, 9.441], [0.482, 5.019, 2.458], [9.131, 5.865, 6.308], [6.187, 4.807, 9.462], [7.051, 9.212, 8.103], [3.032, 9.691, 0.784], [10.186, 2.557, 7.358], [6.532, 1.112, 9.316], [9.43, 4.273, 0.158], [9.094, 3.446, 5.25], [3.363, 5.491, 1.273], [0.345, 7.236, 4.789], [5.344, 3.975, 2.796], [3.462, 1.005, 9.575], [2.53, 9.261, 3.644], [0.414, 4.709, 8.242], [8.218, 9.972, 10.15], [0.32, 9.213, 0.017], [3.85, 3.816, 9.822], [7.684, 1.974, 7.323], [7.118, 9.174, 3.841], [7.552, 8.058, 1.241], [1.544, 7.502, 1.67], [2.375, 9.161, 8.902], [4.519, 6.258, 8.048], [3.786, 0.502, 6.704], [8.369, 4.113, 8.543], [10.441, 9.496, 3.125], [4.588, 5.326, 5.204], [0.797, 0.563, 1.575], [5.438, 6.814, 2.986], [6.348, 1.686, 2.382], [8.902, 0.788, 1.534], [6.363, 7.355, 6.082], [6.101, 10.042, 0.873], [8.927, 8.377, 5.758], [3.952, 8.354, 5.508], [10.449, 0.593, 5.381], [6.994, 2.872, 0.263], [8.631, 3.582, 2.833], [1.603, 9.342, 6.02], [8.385, 10.489, 6.465], [0.016, 6.538, 10.399], [2.54, 6.421, 6.297], [5.562, 2.148, 4.862], [0.76, 4.527, 5.213], [3.143, 3.855, 3.717], [7.261, 5.397, 1.283], [2.713, 6.403, 3.777], [5.329, 2.958, 7.614], [3.399, 2.141, 1.529], [9.051, 1.674, 9.657], [10.094, 10.393, 8.219], [2.458, 6.526, 9.736], [4.72, 0.165, 3.419], [0.358, 2.254, 3.388], [8.289, 1.08, 4.144], [8.514, 6.584, 3.81]], "Si": [[9.381, 6.929, 5.144], [3.483, 9.967, 9.793]], "Ta": [[6.535, 8.595, 10.097], [1.312, 5.669, 0.934], [10.328, 3.285, 9.37], [4.276, 5.714, 9.808], [1.02, 7.88, 9.332], [7.03, 3.619, 1.984], [8.111, 0.327, 8.366], [7.937, 5.396, 10.013], [4.232, 2.195, 3.22]], "Ti": [[4.594, 6.743, 6.294], [7.056, 8.97, 6.194], [10.244, 0.399, 0.082], [9.087, 1.799, 5.978], [4.266, 2.17, 6.325], [2.771, 2.473, 10.416], [10.158, 4.4, 6.649], [6.516, 0.534, 4.072], [2.094, 7.709, 4.999], [2.675, 4.72, 5.36], [3.757, 10.196, 5.041], [10.287, 3.824, 3.656], [7.174, 0.844, 0.606], [6.692, 2.977, 8.712], [4.082, 5.528, 3.004], [9.951, 0.632, 3.146]]}}, "run_times": ["melt and quench on the learned potential PET-MAD-S 1.6 (with VASP's single points, to correct its pressure), 6 runs (96 to 103 atoms): 3,467 to 8,192 s each on 4 vCPUs (Intel Xeon).", "r²SCAN+rVV10 relaxation in VASP, 6 runs (96 to 103 atoms): 588 to 1,933 s each on 16 vCPUs (AMD EPYC, Intel Xeon).", "r²SCAN response to a field in VASP, 4 runs (96 to 103 atoms): 1,063 to 2,549 s each on 16 vCPUs (AMD EPYC, Intel Xeon).", "r²SCAN+rVV10 force constants in VASP, 4 runs (96 to 103 atoms): 589 to 948 s each on 16 vCPUs (AMD EPYC).", "r²SCAN+rVV10 elastic constants in VASP, 6 runs (96 to 103 atoms): 927 to 1,874 s each on 16 vCPUs (AMD EPYC).", "HSE06 levels in VASP, 4 runs (96 to 103 atoms): 236 to 362 s each on 16 vCPUs (AMD EPYC).", "r²SCAN optical spectrum in VASP, 4 runs (96 to 103 atoms): 628 to 914 s each on 16 vCPUs (AMD EPYC, Intel Xeon)."]}